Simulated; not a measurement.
{"material": "amorphous Sr₀.₆Zn₀.₄O₁ on monolayer MoSe₂", "family": "amorphous insulators on monolayer channels", "design": {"channel": "MoSe2", "host": "Sr", "guest": "Zn", "share": 0.4, "nitrogen": 0}, "what": "one periodic stack of amorphous Sr₀.₆Zn₀.₄O₁ and monolayer MoSe₂, with two interfaces", "formula": "Mo12Sr40Zn27H8O71Se24", "method": "A stack is periodic, with one perfect trigonal prismatic sheet of 12 formula units between the two faces of a film of the insulator. The film was melted and quenched alone by the learned potential PET-MAD, with every mass set to 25 u, and four hydrogens on each face, which extra anions balance (two H₂O in an oxide). Restraints kept it within 21 Å, the anions apart, and each hydrogen on an anion near its face. That potential, with D3's dispersion, laid the sheet on the film and set the stack's height. Then r²SCAN+rVV10 relaxed its atoms for up to about eight steps at Γ, and r²SCAN at one other k-point lined up the sheet and the film's middle by the potentials at their atoms. The insulator's edges are medians over 6 cells of the glass alone, which PET-MAD quenched and r²SCAN relaxed. They are from PBE0 with 1/ε∞ of exact exchange, in one snapshot of PET-MAD's zero-point and 300 K vibrations. The sheet is cut from the 2H crystal, as r²SCAN+rVV10 relaxes that. Its edges are the free sheet's in HSE06, each moved as spin–orbit coupling moves r²SCAN's. The code is our DFT code, but for the crystal, the spin–orbit shifts and the glass's ε∞, which are VASP's.", "check_against_measurements": {"summary": "This method failed its check, against 20 barriers for holes by photoemission on MoS₂ and WS₂ of one or more layers. A change of insulator was 1.31 eV off (root mean square), where 0.5 was allowed and predicting no change gives 1.28. The values were 1.0 eV off, and the worst, one each of TiO₂ and ZnO, 2.5 eV. Three changes of channel on silica were 0.95 eV off, against 0.57. Six conduction edges by internal photoemission were from 0.4 eV too low to 1.4 eV too high. These figures are from before hydrogen was tethered to the anions in the melt. The channel's gap, which the barrier for electrons subtracts, is unchecked, as are the density, the permittivity and the bonds.", "properties": {}}, "caveats": ["The barriers rest on the dipoles of the film's faces, which the potential and the assumed amount of hydrogen set, and the standard errors leave that out. The potential feels no long-range field, and nothing keeps a film unpolarised. So a stack's barriers are for the film's middle, between faces whose own can differ by 2 eV. An insulator that is grown on a sheet may meet it quite differently, and its screening of the sheet's gap isn't included.", "A stack has a gap if r²SCAN gives it over 0.3 eV at its one k-point. The others are averaged in, and the mean is unsound if they are the majority.", "By our own rule, a cell is partly crystallised if its cations' strongest Bragg peak is over half a perfect crystal's. Glassy ones have 0.15 to 0.4 of it, and some lie between.", "The hybrid's gaps of these glasses can miss those of real films by about 2 eV either way. Silica's is 9.9 eV against a measured 8.9 (Afanas'ev and Stesmans, 2000).", "The quick quench leaves defects in some films, such as molecules of water, or silicon with under four anions."], "this_stack": {"electron_barrier_ev": null, "hole_barrier_ev": null, "r2scan_gap_at_one_k_point_ev": 0.082}, "mean_of_all_stacks": {"electron_barrier_ev": null, "hole_barrier_ev": null, "percent_with_a_gap": 25.0}, "partly_crystallised": false, "strongest_bragg_peak_of_the_cations": 0.219, "closest_pair_across_without_hydrogen": {"atoms": "Se–O", "angstrom": 3.11}, "hydrogens_on_no_anion": 0, "oxygens_with_two_or_more_hydrogens": 0, "quench_ps": 15.6, "structure_from_learned_potential": {"lattice_angstrom": [[11.46, 0.0, 0.0], [-5.73, 9.924, 0.0], [0.0, 0.0, 27.561]], "sites_fractional": [["Mo", 0.1756, 0.6443, 0.0535], ["Se", 0.8411, 0.3108, 0.9935], ["Se", 0.8408, 0.3103, 0.1138], ["Mo", 0.3432, 0.9775, 0.0543], ["Se", 0.0077, 0.6441, 0.9944], ["Se", 0.0093, 0.6439, 0.1135], ["Mo", 0.1749, 0.1446, 0.0551], ["Se", 0.8419, 0.8105, 0.994], ["Se", 0.8408, 0.8102, 0.1147], ["Mo", 0.3433, 0.4768, 0.0534], ["Se", 0.0066, 0.1416, 0.995], ["Se", 0.0067, 0.1436, 0.1146], ["Mo", 0.5088, 0.8104, 0.0529], ["Se", 0.1741, 0.4757, 0.9942], ["Se", 0.1763, 0.4766, 0.1124], ["Mo", 0.5094, 0.3105, 0.0549], ["Se", 0.175, 0.9776, 0.996], ["Se", 0.1753, 0.9769, 0.1144], ["Mo", 0.6758, 0.6438, 0.0538], ["Se", 0.3432, 0.309, 0.9949], ["Se", 0.3424, 0.3119, 0.1147], ["Mo", 0.8404, 0.9757, 0.0543], ["Se", 0.5091, 0.6433, 0.9931], ["Se", 0.5079, 0.644, 0.113], ["Mo", 0.6742, 0.1433, 0.0538], ["Se", 0.3415, 0.811, 0.9935], ["Se", 0.343, 0.8094, 0.1132], ["Mo", 0.8408, 0.4773, 0.0542], ["Se", 0.5082, 0.1442, 0.9941], ["Se", 0.5084, 0.1432, 0.1147], ["Mo", 0.007, 0.8102, 0.0545], ["Se", 0.6745, 0.4761, 0.9942], ["Se", 0.6751, 0.4781, 0.1145], ["Mo", 0.0066, 0.3091, 0.0539], ["Se", 0.6757, 0.9778, 0.9933], ["Se", 0.6731, 0.9748, 0.1129], ["O", 0.0042, 0.3855, 0.3602], ["O", 0.4295, 0.3497, 0.5588], ["O", 0.8819, 0.657, 0.5238], ["Sr", 0.1836, 0.046, 0.8815], ["O", 0.6211, 0.8724, 0.8409], ["Sr", 0.128, 0.4437, 0.4351], ["Zn", 0.5402, 0.2804, 0.5272], ["Sr", 0.1738, 0.1476, 0.5609], ["Zn", 0.4367, 0.1963, 0.7963], ["O", 0.2788, 0.8997, 0.3877], ["O", 0.9651, 0.9385, 0.5738], ["Zn", 0.0356, 0.0873, 0.2871], ["O", 0.0053, 0.1355, 0.7454], ["O", 0.0668, 0.0146, 0.3463], ["O", 0.5628, 0.9492, 0.7402], ["O", 0.6464, 0.6917, 0.484], ["O", 0.1312, 0.2764, 0.2724], ["O", 0.2691, 0.8676, 0.2234], ["O", 0.7141, 0.0181, 0.567], ["Sr", 0.0698, 0.801, 0.5772], ["Zn", 0.0702, 0.0184, 0.7827], ["Sr", 0.2539, 0.269, 0.7275], ["O", 0.3375, 0.7909, 0.6629], ["O", 0.587, 0.7014, 0.7194], ["O", 0.1458, 0.9148, 0.4896], ["Sr", 0.7461, 0.9026, 0.7617], ["O", 0.443, 0.1897, 0.7243], ["O", 0.7215, 0.572, 0.6529], ["O", 0.4174, 0.423, 0.6733], ["O", 0.5509, 0.7993, 0.2352], ["O", 0.8415, 0.4087, 0.2696], ["O", 0.1521, 0.489, 0.6787], ["Zn", 0.9681, 0.1629, 0.4703], ["Sr", 0.9366, 0.2802, 0.2313], ["Zn", 0.7062, 0.1618, 0.6027], ["O", 0.903, 0.282, 0.4696], ["Sr", 0.8524, 0.4725, 0.6514], ["O", 0.5485, 0.3801, 0.2596], ["O", 0.0484, 0.5025, 0.5847], ["Sr", 0.8756, 0.4382, 0.5184], ["O", 0.3138, 0.5853, 0.8807], ["Zn", 0.5139, 0.7604, 0.3138], ["O", 0.8239, 0.9481, 0.6668], ["O", 0.6444, 0.4205, 0.4772], ["Zn", 0.0323, 0.3593, 0.6275], ["O", 0.2524, 0.1727, 0.809], ["O", 0.5435, 0.676, 0.6044], ["Sr", 0.8501, 0.7685, 0.3446], ["Sr", 0.3567, 0.6354, 0.733], ["Zn", 0.2499, 0.7394, 0.352], ["Zn", 0.7501, 0.6039, 0.4597], ["O", 0.4571, 0.0488, 0.8237], ["O", 0.088, 0.6743, 0.3151], ["O", 0.7689, 0.505, 0.3553], ["Zn", 0.9243, 0.4877, 0.3391], ["O", 0.2358, 0.4317, 0.7835], ["Sr", 0.5236, 0.786, 0.5362], ["Zn", 0.3715, 0.9291, 0.6152], ["O", 0.1095, 0.5245, 0.2198], ["Sr", 0.6577, 0.183, 0.7207], ["Sr", 0.5772, 0.5938, 0.2298], ["Sr", 0.665, 0.1052, 0.4705], ["Zn", 0.7062, 0.9596, 0.2472], ["O", 0.6437, 0.142, 0.3773], ["Sr", 0.3294, 0.9297, 0.7386], ["O", 0.0927, 0.6071, 0.4779], ["O", 0.1056, 0.8985, 0.7491], ["O", 0.6244, 0.7482, 0.3654], ["Zn", 0.958, 0.1314, 0.677], ["O", 0.8293, 0.0044, 0.4388], ["Zn", 0.3205, 0.9929, 0.5243], ["O", 0.4224, 0.8662, 0.3102], ["Sr", 0.4672, 0.2458, 0.6375], ["Sr", 0.5831, 0.8765, 0.6603], ["O", 0.3124, 0.5575, 0.5171], ["O", 0.6842, 0.3142, 0.5768], ["Sr", 0.6443, 0.5118, 0.7473], ["Sr", 0.3642, 0.4047, 0.8472], ["Zn", 0.1848, 0.5431, 0.8247], ["Sr", 0.3148, 0.7917, 0.4537], ["O", 0.8134, 0.7246, 0.7805], ["Sr", 0.3854, 0.8276, 0.863], ["Sr", 0.9959, 0.6556, 0.2354], ["Zn", 0.6524, 0.8233, 0.43], ["O", 0.9013, 0.74, 0.4255], ["O", 0.9712, 0.9818, 0.8439], ["O", 0.5511, 0.3797, 0.8199], ["O", 0.7816, 0.1815, 0.7977], ["Zn", 0.4613, 0.0176, 0.365], ["Zn", 0.4455, 0.57, 0.372], ["Zn", 0.572, 0.6016, 0.663], ["O", 0.2481, 0.7148, 0.7902], ["Sr", 0.6693, 0.5727, 0.5671], ["Sr", 0.759, 0.3681, 0.8354], ["Zn", 0.8374, 0.9767, 0.597], ["Sr", 0.9858, 0.2016, 0.8362], ["O", 0.8511, 0.0678, 0.2831], ["O", 0.6738, 0.1031, 0.2172], ["O", 0.1646, 0.8228, 0.8815], ["Sr", 0.7714, 0.7749, 0.8611], ["O", 0.4253, 0.5638, 0.2984], ["O", 0.7973, 0.6717, 0.2607], ["Sr", 0.4158, 0.4441, 0.4797], ["O", 0.4085, 0.1457, 0.3339], ["O", 0.3045, 0.6259, 0.3854], ["Sr", 0.208, 0.9421, 0.3034], ["Zn", 0.6107, 0.0202, 0.809], ["O", 0.4562, 0.1263, 0.4838], ["O", 0.3145, 0.8198, 0.5495], ["Zn", 0.1576, 0.6491, 0.657], ["Sr", 0.0159, 0.6981, 0.8059], ["O", 0.543, 0.0707, 0.641], ["O", 0.1023, 0.236, 0.6281], ["Sr", 0.5848, 0.324, 0.3958], ["O", 0.8457, 0.606, 0.8769], ["Sr", 0.8982, 0.88, 0.4918], ["Sr", 0.3484, 0.3122, 0.3061], ["Zn", 0.4143, 0.844, 0.239], ["O", 0.4066, 0.3965, 0.3935], ["O", 0.2883, 0.0328, 0.5919], ["O", 0.8536, 0.2437, 0.658], ["Sr", 0.9874, 0.3696, 0.7464], ["O", 0.0677, 0.9656, 0.2429], ["O", 0.9965, 0.4443, 0.8312], ["O", 0.1459, 0.2072, 0.4765], ["Sr", 0.9108, 0.7941, 0.6949], ["Sr", 0.2117, 0.0696, 0.4178], ["Zn", 0.7266, 0.494, 0.2862], ["O", 0.029, 0.7012, 0.6547], ["Sr", 0.6046, 0.2101, 0.2789], ["O", 0.8113, 0.4339, 0.7399], ["O", 0.1704, 0.2572, 0.8973], ["Sr", 0.1846, 0.4937, 0.301], ["Zn", 0.1915, 0.614, 0.5399], ["Sr", 0.8543, 0.1464, 0.3653], ["Sr", 0.3182, 0.4727, 0.6065], ["O", 0.5392, 0.8791, 0.4579], ["Zn", 0.0255, 0.7254, 0.4668], ["H", 0.0509, 0.9767, 0.2096], ["H", 0.2739, 0.908, 0.1923], ["H", 0.6435, 0.0827, 0.1841], ["H", 0.1744, 0.5456, 0.1945], ["H", 0.2606, 0.547, 0.9095], ["H", 0.871, 0.5947, 0.909], ["H", 0.1037, 0.7585, 0.9047], ["H", 0.1625, 0.2946, 0.9273]]}, "structure_after_r2scan": {"lattice_angstrom": [[11.46, 0.0, 0.0], [-5.73, 9.924, 0.0], [0.0, 0.0, 27.561]], "sites_fractional": [["Mo", 0.1838, 0.6126, 0.0529], ["Se", 0.8494, 0.277, 0.9927], ["Se", 0.8497, 0.278, 0.1129], ["Mo", 0.3501, 0.9436, 0.0532], ["Se", 0.0163, 0.6111, 0.9925], ["Se", 0.0166, 0.6118, 0.1127], ["Mo", 0.1832, 0.1131, 0.0538], ["Se", 0.8491, 0.778, 0.9924], ["Se", 0.8489, 0.7764, 0.1135], ["Mo", 0.3508, 0.443, 0.0526], ["Se", 0.0145, 0.1087, 0.9934], ["Se", 0.015, 0.1105, 0.1142], ["Mo", 0.5169, 0.778, 0.0525], ["Se", 0.1825, 0.4444, 0.9939], ["Se", 0.1846, 0.4443, 0.1125], ["Mo", 0.5168, 0.2778, 0.0535], ["Se", 0.1834, 0.9459, 0.9939], ["Se", 0.1822, 0.9443, 0.1129], ["Mo", 0.6837, 0.6099, 0.0527], ["Se", 0.3509, 0.2764, 0.9928], ["Se", 0.3507, 0.2787, 0.114], ["Mo", 0.8486, 0.9435, 0.0535], ["Se", 0.5173, 0.6107, 0.9921], ["Se", 0.5167, 0.6108, 0.1124], ["Mo", 0.6828, 0.1097, 0.0531], ["Se", 0.3503, 0.7786, 0.9924], ["Se", 0.3512, 0.7772, 0.1132], ["Mo", 0.8495, 0.4447, 0.0528], ["Se", 0.5165, 0.1108, 0.9928], ["Se", 0.5155, 0.1101, 0.1133], ["Mo", 0.015, 0.7772, 0.0527], ["Se", 0.6825, 0.443, 0.9925], ["Se", 0.6837, 0.4445, 0.1137], ["Mo", 0.0157, 0.2763, 0.0532], ["Se", 0.6836, 0.9444, 0.9923], ["Se", 0.682, 0.9426, 0.1133], ["O", 0.9952, 0.408, 0.3627], ["O", 0.4306, 0.3578, 0.5586], ["O", 0.884, 0.6661, 0.5245], ["Sr", 0.1804, 0.0498, 0.881], ["O", 0.6186, 0.8812, 0.8421], ["Sr", 0.1339, 0.462, 0.4351], ["Zn", 0.5436, 0.2886, 0.5275], ["Sr", 0.1717, 0.1577, 0.5601], ["Zn", 0.4353, 0.2042, 0.7973], ["O", 0.2741, 0.9138, 0.385], ["O", 0.9637, 0.9481, 0.5746], ["Zn", 0.0276, 0.0934, 0.2912], ["O", 0.0035, 0.1445, 0.7464], ["O", 0.0629, 0.007, 0.3435], ["O", 0.5597, 0.9581, 0.7418], ["O", 0.6487, 0.6981, 0.4854], ["O", 0.1048, 0.2849, 0.2852], ["O", 0.2427, 0.8379, 0.2212], ["O", 0.7107, 0.027, 0.567], ["Sr", 0.0708, 0.812, 0.5782], ["Zn", 0.067, 0.0263, 0.7828], ["Sr", 0.2536, 0.2777, 0.7277], ["O", 0.3359, 0.8018, 0.6649], ["O", 0.5848, 0.7124, 0.7201], ["O", 0.1481, 0.9294, 0.4905], ["Sr", 0.7456, 0.9155, 0.7614], ["O", 0.445, 0.1994, 0.7254], ["O", 0.7218, 0.5825, 0.6545], ["O", 0.4204, 0.4326, 0.6747], ["O", 0.5438, 0.8133, 0.2175], ["O", 0.8224, 0.408, 0.2695], ["O", 0.1535, 0.4973, 0.6793], ["Zn", 0.9759, 0.1737, 0.4685], ["Sr", 0.922, 0.2766, 0.2369], ["Zn", 0.7068, 0.1737, 0.6027], ["O", 0.9099, 0.2928, 0.4686], ["Sr", 0.8535, 0.4832, 0.652], ["O", 0.5361, 0.3951, 0.2538], ["O", 0.0522, 0.5169, 0.586], ["Sr", 0.8798, 0.4485, 0.5183], ["O", 0.3079, 0.5886, 0.8833], ["Zn", 0.4588, 0.7516, 0.3403], ["O", 0.8206, 0.9587, 0.6674], ["O", 0.6446, 0.4263, 0.4768], ["Zn", 0.0331, 0.369, 0.6274], ["O", 0.2504, 0.1795, 0.8094], ["O", 0.5436, 0.685, 0.6049], ["Sr", 0.8549, 0.7736, 0.3445], ["Sr", 0.353, 0.643, 0.733], ["Zn", 0.1859, 0.7313, 0.3621], ["Zn", 0.7507, 0.6091, 0.4596], ["O", 0.4501, 0.0536, 0.8257], ["O", 0.0542, 0.6848, 0.3152], ["O", 0.7441, 0.5103, 0.354], ["Zn", 0.8985, 0.4896, 0.3404], ["O", 0.2361, 0.4394, 0.784], ["Sr", 0.5204, 0.7892, 0.5358], ["Zn", 0.3706, 0.9391, 0.6161], ["O", 0.0967, 0.5125, 0.2195], ["Sr", 0.658, 0.1915, 0.7201], ["Sr", 0.5714, 0.6188, 0.2342], ["Sr", 0.6707, 0.1085, 0.4729], ["Zn", 0.6821, 0.9515, 0.2523], ["O", 0.638, 0.1407, 0.3816], ["Sr", 0.3268, 0.9384, 0.7388], ["O", 0.1013, 0.6233, 0.478], ["O", 0.1022, 0.9052, 0.7497], ["O", 0.62, 0.7467, 0.3675], ["Zn", 0.958, 0.1408, 0.6771], ["O", 0.8323, 0.0142, 0.4383], ["Zn", 0.3222, 0.0083, 0.5271], ["O", 0.4353, 0.8877, 0.3057], ["Sr", 0.467, 0.2558, 0.6372], ["Sr", 0.5804, 0.8852, 0.6597], ["O", 0.3126, 0.5623, 0.5179], ["O", 0.6883, 0.3286, 0.5779], ["Sr", 0.6409, 0.517, 0.7466], ["Sr", 0.3604, 0.409, 0.8479], ["Zn", 0.1829, 0.5481, 0.8255], ["Sr", 0.3211, 0.822, 0.4545], ["O", 0.8106, 0.7337, 0.7788], ["Sr", 0.3786, 0.831, 0.8626], ["Sr", 0.9777, 0.6396, 0.2337], ["Zn", 0.6551, 0.8269, 0.4316], ["O", 0.9032, 0.7462, 0.426], ["O", 0.9676, 0.9869, 0.8447], ["O", 0.5496, 0.3888, 0.8207], ["O", 0.7783, 0.1859, 0.7976], ["Zn", 0.4602, 0.0221, 0.3595], ["Zn", 0.4998, 0.5562, 0.3633], ["Zn", 0.5731, 0.6136, 0.6636], ["O", 0.2437, 0.7199, 0.791], ["Sr", 0.6702, 0.5808, 0.5673], ["Sr", 0.7592, 0.3768, 0.8334], ["Zn", 0.8363, 0.9879, 0.5972], ["Sr", 0.9811, 0.2068, 0.8378], ["O", 0.8369, 0.0554, 0.2852], ["O", 0.676, 0.1084, 0.216], ["O", 0.1602, 0.8265, 0.8823], ["Sr", 0.7687, 0.7783, 0.8596], ["O", 0.4193, 0.573, 0.3023], ["O", 0.7961, 0.6822, 0.2588], ["Sr", 0.4122, 0.4463, 0.4787], ["O", 0.4106, 0.1529, 0.3291], ["O", 0.2929, 0.657, 0.3821], ["Sr", 0.2099, 0.948, 0.2987], ["Zn", 0.606, 0.029, 0.8108], ["O", 0.463, 0.1303, 0.4856], ["O", 0.3164, 0.8317, 0.5508], ["Zn", 0.1578, 0.6559, 0.6549], ["Sr", 0.0131, 0.703, 0.8025], ["O", 0.5435, 0.0816, 0.6415], ["O", 0.1039, 0.2457, 0.629], ["Sr", 0.5789, 0.3158, 0.3971], ["O", 0.8462, 0.6121, 0.8753], ["Sr", 0.8964, 0.8867, 0.4927], ["Sr", 0.3303, 0.3046, 0.3001], ["Zn", 0.4029, 0.8358, 0.2387], ["O", 0.4044, 0.3875, 0.3913], ["O", 0.2858, 0.0439, 0.594], ["O", 0.8553, 0.2554, 0.6589], ["Sr", 0.9888, 0.3762, 0.7461], ["O", 0.1636, 0.082, 0.243], ["O", 0.9955, 0.443, 0.8333], ["O", 0.1565, 0.2245, 0.4742], ["Sr", 0.9102, 0.8054, 0.6933], ["Sr", 0.2073, 0.0786, 0.4156], ["Zn", 0.71, 0.5003, 0.2843], ["O", 0.029, 0.7103, 0.6555], ["Sr", 0.5841, 0.2161, 0.2683], ["O", 0.8123, 0.4433, 0.7424], ["O", 0.1683, 0.2576, 0.8999], ["Sr", 0.1785, 0.5084, 0.3045], ["Zn", 0.1957, 0.6259, 0.54], ["Sr", 0.8514, 0.1623, 0.3659], ["Sr", 0.3198, 0.4798, 0.6068], ["O", 0.5397, 0.8821, 0.4576], ["Zn", 0.0277, 0.7369, 0.4692], ["H", 0.1519, 0.1065, 0.2108], ["H", 0.2558, 0.8959, 0.1939], ["H", 0.6389, 0.0663, 0.1852], ["H", 0.1693, 0.5423, 0.1965], ["H", 0.248, 0.5496, 0.9106], ["H", 0.8865, 0.6007, 0.9042], ["H", 0.0922, 0.7568, 0.9023], ["H", 0.1625, 0.3106, 0.9258]]}, "definitions": "The barrier for holes is the channel's valence edge less the insulator's, and that for electrons is the insulator's conduction edge less the channel's. By our own rule, the glass's valence edge passes over one filled level for every 20 anions, which in oxides usually puts it 0.2 to 0.7 eV under the highest, and with nitrogen can put it further. Its conduction edge passes over up to as many empty levels that are spread over fewer than ten atoms.", "notes_on_the_results": {"why_null": "Most of this design's stacks have no gap, so charge can cross their interfaces and pin the line-up. The mean barriers are left null, as are those of each stack with no gap."}, "run_times": ["r²SCAN and HSE06 on the channel in our DFT code, 2 runs (3 to 12 atoms): 10 to 58 s each on 16 vCPUs (AMD EPYC).", "melt, quench and vibrations of the glass with PET-MAD, 6 runs (114 atoms): 1,550 to 1,658 s each on 4 vCPUs (AMD EPYC).", "r²SCAN relaxation of the glass in our DFT code, 6 runs (114 atoms): 339 to 932 s each on 16 vCPUs (AMD EPYC).", "levels of the glass in our DFT code, once with HSE06 and twice with dielectric-dependent PBE0, 6 runs (114 atoms): 404 to 827 s each on 16 vCPUs (AMD EPYC, Intel Xeon).", "melt and quench of the film with PET-MAD, 16 runs (146 atoms): 1,194 to 2,770 s each on 4 vCPUs (AMD EPYC, Intel Xeon).", "relaxation of the sheet on the film with PET-MAD and D3, 16 runs (182 atoms): 185 to 622 s each on 4 vCPUs (AMD EPYC, Intel Xeon).", "r²SCAN+rVV10 relaxation of the stack in our DFT code, 16 runs (182 atoms): 108 to 421 s each on 16 vCPUs (AMD EPYC, Intel Xeon)."]}